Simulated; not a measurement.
{"formula": "BaRuAsF", "space_group": "P4/nmm", "property": "Mössbauer parameters", "of": {"nucleus": "99Ru"}, "method": {"name": "r²SCAN", "program": "dft", "known_error": "In our tests its isomer shifts missed 11 measured ones by 0.06 mm/s on average, of a range of 1.9."}, "notes": ["The parameters are for atoms at rest. Velocities are for the γ ray of 89.4 keV. The coupling is eQVzz, for the excited level's tabulated quadrupole moment Q of +231 mb (Stone, IAEA, INDC(NDS)-0833, 2021).", "The isomer shift is against Ru metal, from the density at the nucleus by a straight line that is fitted to the measured shifts of 11 sites. Four of those are complex ions, which we calculated in salts of our own choice. We haven't compared this nucleus's calculated couplings with measured ones."], "values": {"sites": {"Ru": {"isomer_shift_mm_per_s": -0.51, "quadrupole_coupling_mm_per_s": 0.25, "Vzz_1e21_V_per_m2": 3.18, "asymmetry": 0, "Vzz_axis": "along c"}}}, "structure": {"origin_choice": 2, "cell": {"a": 4.196, "c": 9.34}, "sites": [["Ba", "2c", 0.25, 0.25, 0.3313], ["Ru", "2a", 0.75, 0.25, 0], ["As", "2c", 0.25, 0.25, 0.8675], ["F", "2b", 0.75, 0.25, 0.5]], "relaxed_in": "r²SCAN", "starting_structure": "a calculated one from the Alexandria database"}, "ground_state": {"method": "r²SCAN", "program": "dft", "energy_above_hull_meV_per_atom": 0, "magnetic_order": "none"}, "notes_on_the_results": {"notes": ["By Löwdin's projections, Ru's d orbitals hold 7.50 electrons, and dxy + dx²−y² − (dxz + dyz)/2 − dz² is −0.30, with z along the axis of Vzz. These counts move charge from anions to cations, so they compare only between sites with like neighbours, and to about 0.03 electron. A positive imbalance makes Vzz more positive, but uneven p orbitals, which aren't counted, often outweigh it."]}, "run_times": {"this_property": ["r²SCAN single point with electric field gradients (8 atoms, 2,352 k-points): 13 s on 16 vCPUs (AMD EPYC).", "r²SCAN single point with electric field gradients (8 atoms, 1,152 k-points): 20 s on 4 vCPUs (AMD EPYC).", "r²SCAN single point (8 atoms, 576 k-points): 23 s on 4 vCPUs (AMD EPYC).", "Together these used 6.3 vCPU-minutes."]}}